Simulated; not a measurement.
{"formula": "Ag3MnCl2F6", "space_group": "C2/m", "property": "orbital make-up of the electronic states", "method": {"name": "r²SCAN+U (U = 1.7 eV on Mn), with Löwdin's projections of the states", "program": "our DFT code", "known_error": "In our tests on eleven compounds of Cr to Ni, VASP's U, which acts on other orbitals than our DFT code's, gave the d states 1 to 9 points more of the valence edge, in one made the lowest empty state another band's, and moved the d states' centre up by up to 0.4 eV and the anion's p down by up to 0.6 in the five where those were compared, while another choice of orbitals often changes a share by 10 to 60% of itself."}, "notes": ["Our DFT code projects the states on free atoms' orbitals, made orthogonal by Löwdin's method, and our own script averages over energy, so counts and shares are approximate.", "A shell's centre is the mean energy of the middle 80% of its filled states, over all its element's atoms, and its marks are the means around their 10% and 90% points. Its count includes its share of the bonds, so a formally empty shell has one too.", "What a shell has below the lowest energy that is counted, as in the 2s bands of N, O and F, is left out, so its count can be short.", "Energies are from the Fermi level, and states are counted down to −12 eV. A shell may have gaps between its marks, so its centre is a mean and needn't be a level. Weight in a distant band can pull a mark far out, and the centre too.", "The U lowers the filled states of the shell that it acts on and raises the empty ones, so these figures depend on its size.", "Densities of states are of both spins, and are converged to about 5%, except beside narrow peaks and in dips. Those at the Fermi level are averaged over about 0.1 eV, so beside a steep edge they take in its tail.", "The rest of the states lies in shells that aren't named, such as most elements' outer s, or in no orbital, as between the atoms. Most metals' empty p shells aren't projected on, so their neighbours' counts and shares take in part of that weight.", "The remaining notes are on the crystal's structure and ground state.", "r²SCAN+U can choose the wrong magnetic order, or give one to a crystal that really has none."], "caution": "The crystal's structure or ground state is in some doubt; see the notes after the results.", "structure": {"cell": {"a": 12.62, "b": 6.351, "c": 4.723, "beta": 91.96}, "sites": [["Ag", "2a", 0, 0, 0], ["Ag", "4f", 0.25, 0.25, 0.5], ["Mn", "2d", 0, 0.5, 0.5], ["Cl", "4i", 0.1858, 0, 0.858], ["F", "4i", 0.3815, 0, 0.2748], ["F", "8j", 0.0614, 0.2938, 0.2915]], "relaxed_in": "r²SCAN+U (U = 1.7 eV on Mn)", "starting_structure": "a calculated one from the Alexandria database"}, "values": {"filled_shells": {"Ag 4d": {"electrons_per_atom": 9.7, "centre_eV": -2.1, "lower_mark_eV": -4.0, "upper_mark_eV": -0.8}, "Mn 3d": {"electrons_per_atom": 4.6, "centre_eV": -5.11, "lower_mark_eV": -6.6, "upper_mark_eV": -2.2}, "Cl 3p": {"electrons_per_atom": 5.5, "centre_eV": -2.85, "lower_mark_eV": -4.9, "upper_mark_eV": -0.5}, "F 2p": {"electrons_per_atom": 5.6, "centre_eV": -3.96, "lower_mark_eV": -5.9, "upper_mark_eV": -2.1}}, "states_at_the_fermi_level_per_eV_per_atom": 0.32, "mean_states_per_eV_per_atom_in_ranges_from_the_fermi_level": {"−1.5 to 0 eV": 0.78, "−0.3 to 0 eV": 0.6, "0 to 0.3 eV": 0.26, "0 to 1.5 eV": 0.056}, "shares_at_the_fermi_level_percent": {"Ag 4d": 51, "Cl 3p": 35, "F 2p": 8, "Mn 3d": 1, "the rest": 5}, "states_at_the_fermi_level_per_eV_per_atom_of_its_element": {"Ag 4d": 0.64, "Mn 3d": 0.04, "Cl 3p": 0.66, "F 2p": 0.053}}, "ground_state": {"method": "r²SCAN+U", "program": "our DFT code", "energy_above_hull_meV_per_atom": 0, "magnetic_order": "antiferromagnetic", "kind_of_order_is_decided_in_this_method": false}, "notes_on_the_results": {"notes": ["Within 1.5 eV of the Fermi level the density of states, per eV and atom and averaged over about 0.1 eV, is highest (2.22) at −1.40 eV. It stays above half of that from −2.43 to −1.23 eV, which reaches beyond those 1.5 eV. Within 1.5 eV of the Fermi level it is lowest (0.000) at +1.05 eV.", "The remaining notes are on the crystal's structure and ground state.", "The magnetic order is undecided, since the lowest states are too close to rank with confidence.", "In its magnetic order, a distortion strains the crystal by up to 0.5% and shifts atoms by up to 0.01 Å, which is averaged out in the structure that is given.", "The electrons with a U may settle in several states, and this is the lowest that a search found in this cell.", "The ground state's Fermi level lies about 0.4 eV below a gap of about 1.4 eV, with 2 holes between them for every 24 atoms.", "The crystal comes out as a metal with its U, which suits insulators: a U favours moments, and an order of charges or orbitals that would open a gap can be missed."]}, "run_times": {"this_property": ["Our DFT code, r²SCAN+U single point with density of states (24 atoms, 150 k-points, 891-point k-mesh for the density of states, spin-polarised): 5.4 min on 16 vCPUs (Intel Xeon)."]}}